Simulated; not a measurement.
{"formula": "Gd3Ga5O12", "space_group": "Ia-3d", "property": "surface energy and band edges", "of": {"face": "(1 0 0)", "terminations": ["Gd (out of GdGa), with 2 O at 0.30 Å beneath it as cut", "Ga (out of GdGa), with 2 O at 0.30 Å beneath it as cut"]}, "method": {"name": "r²SCAN on a slab", "program": "dft"}, "notes": ["The cut shares one plane's atoms unevenly between the two sides, and a face that ends in a whole plane can have very different values.", "The cut breaks 10.4 Gd–O (2.37 to 2.47 Å) and 7.8 Ga–O (1.85 to 2.00 Å) bonds per nm², for the two new faces together.", "The slab's two sides differ, so its energy and stress are their means, and any pair of numbers is in the order of the terminations.", "The slab is bare and stoichiometric. A learned potential (PET-OMat, with Tb for Gd) chose its cut.", "The remaining notes are on the crystal's structure and ground state.", "The gap in r²SCAN is typically 20 to 30% too narrow, by our tests.", "r²SCAN can choose the wrong magnetic order, or give one to a crystal that really has none."], "caution": "Some of these results are doubtful; see the notes after them.", "structure": {"cell": {"a": 12.376}, "sites": [["Gd", "24c", 0.125, 0, 0.25], ["Ga", "16a", 0, 0, 0], ["Ga", "24d", 0.375, 0, 0.25], ["O", "96h", 0.0286, 0.0539, 0.6493]], "relaxed_in": "r²SCAN", "starting_structure": "a measured one from the Crystallography Open Database", "slab": {"atoms": 240, "thickness_A": 18.6, "surface_cell": {"a": 12.38, "b": 12.38, "gamma": 90.0}}}, "values": {"mean_surface_energy_J_per_m2": null, "ionisation_energy_eV": null, "electron_affinity_eV": null}, "ground_state": {"method": "r²SCAN", "program": "dft", "energy_above_hull_meV_per_atom": 0, "magnetic_order": "antiferromagnetic", "kind_of_order_is_decided_in_this_method": false}, "notes_on_the_results": {"notes": ["As cut, the slab has an electric field inside, from a polar cut or from charge that passes between its sides, and it wasn't relaxed. Another termination of this face needn't have one. Such a field tilts a slab's levels, and makes its energy depend on its thickness. So its figures are unreliable, and none is given as a value.", "The remaining notes are on the crystal's structure and ground state.", "The magnetic order is undecided, since the lowest states are too close to rank with confidence.", "The gap depends on the order: in r²SCAN and on the same k-points, another state, with a net moment of 7.0 μB per formula unit, has a gap that is 0.07 eV narrower."], "on_the_method": {"known_error": "None applies, since it gives no value."}}, "run_times": {"this_property": ["The learned potential PET-OMat, first guess at the structure, which DFT may not use (80 atoms): 16 s on 4 vCPUs (Intel Xeon).", "The learned potential PET-OMat, screening and relaxations of candidate slabs, 4 runs: from 10 s (at most 96 atoms) to 7.2 min (at most 200 atoms, 2 faces) on 16 vCPUs, summing to 13 min.", "r²SCAN single point, 3 runs (240 atoms, 4 k-points, spin-polarised, cell with vacuum): 8.6 to 11 min each on 16 vCPUs (AMD EPYC), summing to 28 min.", "r²SCAN single point, 2 runs (spin-polarised): 15 min (80 atoms, 275 k-points) and 16 min (240 atoms, 25 k-points, cell with vacuum) on 32 vCPUs.", "r²SCAN single point, 2 runs (80 atoms, spin-polarised): 2.6 min (16 k-points) and 2.7 min (12 k-points) on 4 vCPUs (Intel Xeon 6975P-C).", "r²SCAN single point, out of memory, 2 runs (240 atoms, 36 k-points, spin-polarised, cell with vacuum): 15 to 18 s each on 16 vCPUs (AMD EPYC).", "r²SCAN single point with band energies (80 atoms, 2×2×2 k-mesh, bands at 1 k-point, spin-polarised): 27 s on 16 vCPUs (AMD EPYC).", "HSE06 single point with band energies (80 atoms, 2×2×2 k-mesh, bands at 1 k-point, spin-polarised): 2.9 min on 32 vCPUs (AMD EPYC).", "Together these used 30 vCPU-hours.", "These runs were for 3 cuts of its faces together."]}}